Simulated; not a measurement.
{"property": "XPS core-level shifts at a defect", "host": "wurtzite BeO", "formula": "BeO", "space_group": "P6_3mc", "defect": "B on a site of Be next to F on a site of O", "symbol": "B_Be–F_O(0)", "charge": 0, "series": ["Core-level shifts of B in wurtzite BeO", "Core-level shifts of F in wurtzite BeO", "Core-level shifts of the host's atoms around a guest on a site of Be next to F on a site of O in wurtzite BeO"], "method": "Every value is calculated by DFT, and not measured, in the plane-wave PAW program VASP 6.6.1. The cell has 224 sites, on a lattice from r²SCAN in our DFT code, with one mean-value k-point, a cutoff of 410 eV and the PAW files B_GW, Be_GW, F and O. The start is the lowest state of this charge in an earlier search of many sites, shapes and spins, in r²SCAN and HSE06. Its relaxation is in the meta-GGA r²SCAN, as a closed shell. That state's bonds, charges and core levels are used to choose at most three atoms, within 5.5 Å of the defect. On that structure, r²SCAN, the screened hybrid HSE06 and the GGA PBEsol give each one's binding energy as the difference of two total energies (ΔSCF), without and with a whole core hole. Its electron leaves the cell, the valence electrons relax, and the atoms and the other core electrons are held. The hole has no spin, and there is no spin–orbit coupling. Such an energy holds a constant of the PAW file, so only its shift is given, from a reference in the same supercell. Our own code aligns each cell with the perfect one by its far atoms' core levels, and takes out the potential of a charged defect's images, as Kumagai and Oba's point charges (Phys. Rev. B 89, 195205) in the crystal's calculated static permittivity. Bader charges are from critic2, with the smooth valence density summed in the whole density's basins, so they can differ from all-electron ones. The warm-ups start from neutral atoms' density, which in a charged cell draws a harmless warning from VASP's mixer (BRMIX).", "definitions": "A positive shift is to a higher binding energy. It's that between two peaks of one sample, with one Fermi level, in the limit of few defects. A defect that moves the Fermi level also moves all the peaks together, which isn't counted. A charged defect's own potential is counted, with no screening by free carriers or by a nearby defect of the other sign. The initial-state part is from the Kohn–Sham core level in the ground state, and the screening part is the rest, which is negative where the electrons screen the hole better than at the reference. The final state is the one that an SCF with a closed shell reached, and there are no satellites, widths or intensities. Few atoms lie beside a dilute defect, so a shift doesn't show that its peak could be seen. A small v is a vacancy.", "lab_check": "This method missed its lab check, whose mark was a mean miss of 25%. On 36 shifts of a host's atom with one or two known bonds changed, r²SCAN's mean miss was 0.63 eV, or 56% of the measured shifts' mean size (59% in HSE06 and 52% in PBEsol). Of the 34 that were measured at 0.3 eV or more, it gave 33 the right sign and 1 almost no shift, but it gave the smaller shift of Si–H in silicon the wrong sign. All are lines of O, C, Si, Ge or As, so no metal's line was checked, and none was measured at a lone defect in a bulk crystal. They are of the same bond at a surface, at an interface or in a film, where its strain, screening and charge differ. Our shift was too large in 13 of the 14 where our defect was charged (mostly O–H), and too small in 15 of the 22 where it was neutral. On 6 shifts between two forms of a guest, mostly in heavily doped or implanted samples, r²SCAN's mean miss was 2.55 eV (89%), with every sign right. Most of that miss is from two shifts in SiO₂ between forms of opposite charge, which it made about 2.5 times too large.", "known_error": "In our tests in r²SCAN, a cell about twice as large moved 35 shifts at 16 charged defects by a mean 0.02 eV (1.5% of their mean size) and at most 0.08, and 12 shifts at 6 neutral ones by a mean 0.04 eV (6%) and at most 0.15, at a deep defect in silicon. A cutoff of 600 eV with harder PAW files for the light elements moved 20 shifts by a mean 0.01 eV (0.7%). Like atoms' core levels in the perfect cells differ by up to 0.04 eV, and mostly by under 0.01, so a shift of under 0.1 eV means little. Searching 61 defects again, with three times the random moves, found a lower state at 7 of their 183 stable charges (4%).", "notes": ["In our test on one pair of gas molecules, the frozen core of this PAW file for B made the B 1s shift 7% larger than all-electron ΔSCF's in PySCF."], "lines": [{"line": "B 1s", "atom": "B1", "which": "the defect's own B", "neighbours_in_r²SCAN": "3 O at 1.45 to 1.62 Å and 2 Be at 1.88 to 1.97 Å", "Bader_charge_in_r²SCAN_e": 0.86, "against": "the line of B_Be(+1) in the same crystal", "shift_eV": {"r²SCAN": -4.3, "HSE06": -4.24, "PBEsol": -3.99}, "agreement_between_methods": "The three methods agree on the sign. They span 0.31 eV, or 7% of their mean size.", "parts_in_r²SCAN_eV": {"initial_state": -3.76, "screening": -0.54}, "alignment_and_images_included_in_r²SCAN_eV": -0.5, "reference_sites_in_r²SCAN": [{"neighbours": "4 O at 1.51 Å", "Bader_charge_e": 2.37}]}, {"line": "F 1s", "atom": "F2", "which": "the defect's own F", "neighbours_in_r²SCAN": "3 Be at 1.66 to 1.72 Å", "Bader_charge_in_r²SCAN_e": -0.93, "against": "the line of F_O(+1) in the same crystal", "shift_eV": {"r²SCAN": -1.08, "HSE06": -1.07, "PBEsol": -1.05}, "agreement_between_methods": "The three methods agree on the sign. They span 0.03 eV, or 3% of their mean size.", "parts_in_r²SCAN_eV": {"initial_state": -1.34, "screening": 0.26}, "alignment_and_images_included_in_r²SCAN_eV": -0.49, "reference_sites_in_r²SCAN": [{"neighbours": "4 Be at 1.80 to 1.89 Å", "Bader_charge_e": -0.95}]}, {"line": "O 1s", "atom": "O3", "which": "the O whose bonds the defect changes most, or one of several such, which is on or near a site of its own, 1.5 Å from the nearest part of the defect", "neighbours_in_r²SCAN": "1 B at 1.45 Å and 2 Be at 1.59 to 1.60 Å", "Bader_charge_in_r²SCAN_e": -1.67, "against": "the line of O in the perfect crystal", "shift_eV": {"r²SCAN": -0.58, "HSE06": -0.6, "PBEsol": -0.54}, "agreement_between_methods": "The three methods agree on the sign. They span 0.06 eV, or 10% of their mean size.", "parts_in_r²SCAN_eV": {"initial_state": -0.32, "screening": -0.26}, "alignment_and_images_included_in_r²SCAN_eV": 0.01, "reference_sites_in_r²SCAN": [{"neighbours": "4 Be at 1.64 to 1.65 Å", "Bader_charge_e": -1.72}]}], "structure_in_r²SCAN": {"shape": "One B lies 0.82 Å from a 4-fold site of Be, with 3 O at 1.45 to 1.62 Å and 2 Be at 1.88 to 1.97 Å. One F lies on a 4-fold site of O, with 3 Be at 1.66 to 1.72 Å. Those two atoms are 2.72 Å apart. Of the host's other atoms, these have drawn together: Be–Be from 2.69 to 2.19 Å. Of the host's other atoms, these have drawn apart: O–Be from 1.64 to 2.29 Å.", "largest_force_eV_per_Å": 0.03, "triplet_above_the_closed_shell_at_this_structure_and_k_point_eV": 4.51, "nearest_and_most_shifted_atoms": {"columns": "atom, x, y and z (Å from the defect's middle), Bader charge (e), and initial-state shift (eV; B 1s, Be 1s, F 1s and O 1s) from its own site in the perfect crystal, or for one of the defect's own atoms from its reference", "rows": ["B1 0.084 1.303 0.374 +0.86 -3.76", "F2 -0.084 -1.303 -0.374 -0.93 -1.34", "O3 1.207 0.819 -0.413 -1.67 -0.32", "O4 -1.338 1.188 -0.321 -1.69 +0.34", "O5 -0.045 0.573 1.813 -1.69 +0.51", "Be6 -1.496 -1.908 0.255 +1.73 +0.54", "Be7 1.382 -1.911 0.249 +1.73 +0.59", "Be8 -0.068 -1.077 -2.079 +1.73 +0.58", "Be9 0.999 2.942 0.413 +1.68 -0.76", "Be10 -1.182 2.816 0.305 +1.72 +0.07", "Be11 1.299 1.351 2.438 +1.72 +0.18", "O12 -1.424 -3.416 -0.300 -1.72 +0.16", "O13 1.293 -3.419 -0.298 -1.72 +0.16", "Be14 -1.408 1.323 2.436 +1.72 +0.10", "O15 -1.418 -1.847 -2.493 -1.72 +0.19", "O16 1.284 -1.844 -2.489 -1.72 +0.21", "O17 -0.103 3.855 -0.344 -1.74 -0.57", "O18 -2.728 3.608 -0.280 -1.72 -0.40", "Be19 -0.083 5.295 0.248 +1.72 -0.47"]}, "references": {"B_Be(+1)": "One B lies on a 4-fold site of Be, with 4 O at 1.51 Å.", "F_O(+1)": "One F lies on a 4-fold site of O, with 4 Be at 1.80 to 1.89 Å."}, "primitive_cell_Å": ["2.6907 0.0000 0.0000", "-1.3454 2.3303 0.0000", "0.0000 0.0000 4.3706"], "supercell_matrix": [[-3, -5, 1], [-5, -3, -1], [4, 1, -2]], "nearest_image_Å": 12.5}, "run_times": ["r²SCAN relaxation in VASP, with core levels and a triplet's single point, 3 runs (224 atoms): 412 to 690 s each on 16 vCPUs (AMD EPYC).", "r²SCAN relaxation of the perfect cell in VASP, with core levels (224 atoms): 248 s on 16 vCPUs (AMD EPYC).", "r²SCAN single point in VASP, and its Bader charges in critic2, 4 runs (224 atoms): 207 to 473 s each on 16 vCPUs (AMD EPYC, Intel Xeon).", "r²SCAN single points without a core hole and with each, in VASP, from a semilocal warm-up, 4 runs (224 atoms): 407 to 816 s each on 16 vCPUs (AMD EPYC, Intel Xeon).", "HSE06 single point without a core hole, in VASP, from a semilocal warm-up, 4 runs (224 atoms): 749 to 915 s each on 16 vCPUs (AMD EPYC, Intel Xeon).", "HSE06 single point with a core hole, in VASP, from a semilocal warm-up, 6 runs (224 atoms): 625 to 1,010 s each on 16 vCPUs (AMD EPYC, Intel Xeon).", "PBEsol single points without a core hole and with each, in VASP, from a semilocal warm-up, 4 runs (224 atoms): 247 to 322 s each on 16 vCPUs (AMD EPYC).", "PBEsol single point without a core hole, in VASP, from a semilocal warm-up (224 atoms): 63 s on 16 vCPUs (AMD EPYC)."]}